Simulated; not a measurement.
{"formula": "BaLu2O4", "space_group": "Pnma", "property": "core-level shift in X-ray photoemission", "of": {"line": "O 1s", "reference": "IrO₂, in space group 136"}, "method": {"name": "r²SCAN without spin–orbit coupling, with a core electron taken out of one atom in a supercell of 84 atoms, and the valence electrons relaxed (ΔSCF). Our own script subtracts the reference crystal's result", "program": "VASP 6.6.1, with our DFT code and pydefect 0.10.1 for a charged supercell's images", "known_error": "In our tests on 16 lines of oxides with a gap, 11 shifts were 0.4 to 1.5 eV above the measured ones, by 1.1 on average, and the others, which were Ti's and those of the narrow-gap Bi₂O₂Se, were up to 0.8 below them."}, "notes": ["The hole leaves the supercell charged. The screening part includes a correction of +0.46 eV for its periodic images, with the electrons' permittivity of 4.1 to 4.2 that our DFT code gives in r²SCAN.", "Counted from the valence band's top, as the known error's measurements of such crystals are too, a shift tells as much of that top as of the atom's charge. Counted from the Fermi level, as most spectra are, the line would lie higher by up to that top's real distance from the conduction band. The top is r²SCAN's, whose error differs between kinds of state, so a small shift between two crystals with unlike tops may be the functional's.", "The f states of Lu are treated as ordinary bands, without spin–orbit coupling or a correction for their correlation. If they lie at the valence band's top, the energy, which is counted from there, is less sure than usual.", "The sites of O are numbered as the structure lists them, and a value without a site is the mean over its atoms.", "A positive shift is a higher binding energy than the reference's. The initial-state part is from the level's depth in the ground state, and the screening part is positive where the hole is screened less well than in the reference. Satellites, vibrations and surfaces are left out.", "The level's depth is from the crystal's own cell, and the screening part from two runs of the supercell with the same settings, with the hole and without. There the hole's atom is a species of its own, and the others may have softer PAW files.", "The reference was calculated at its measured structure.", "The remaining notes are on the crystal's structure and ground state.", "The gap in r²SCAN is typically 20 to 30% too narrow, by our tests."], "caution": "The crystal's structure or ground state is in some doubt; see the notes after the results.", "values": {"binding_energy_from_the_valence_band_top_eV": 527.83, "binding_energy_shift_eV": -2.17, "initial_state_part_eV": -3.72, "screening_part_eV": 1.54, "binding_energy_from_the_valence_band_top_by_site_eV": {"O1": 527.79, "O2": 528.01, "O3": 527.73, "O4": 527.77}, "binding_energy_shift_by_site_eV": {"O1": -2.21, "O2": -1.99, "O3": -2.27, "O4": -2.23}, "initial_state_part_by_site_eV": {"O1": -3.78, "O2": -3.52, "O3": -3.81, "O4": -3.77}, "screening_part_by_site_eV": {"O1": 1.56, "O2": 1.53, "O3": 1.54, "O4": 1.54}, "counted_from": "the valence band's top", "reference_counted_from": "the Fermi level"}, "structure": {"cell": {"a": 10.3, "b": 3.379, "c": 11.931}, "sites": [["Ba", "4c", 0.2464, 0.25, 0.1499], ["Lu", "4c", 0.0724, 0.25, 0.3897], ["Lu", "4c", 0.0781, 0.25, 0.8922], ["O", "4c", 0.07, 0.25, 0.5738], ["O", "4c", 0.2907, 0.25, 0.8461], ["O", "4c", 0.3865, 0.25, 0.5179], ["O", "4c", 0.4805, 0.25, 0.2825]], "relaxed_in": "r²SCAN", "starting_structure": "a calculated one from the Materials Project"}, "ground_state": {"method": "r²SCAN", "program": "our DFT code", "energy_above_hull_meV_per_atom": 0, "magnetic_order": "none"}, "notes_on_the_results": {"notes": ["The remaining notes are on the crystal's structure and ground state.", "Learned potentials relaxed some other structures of this formula and put them higher, and DFT didn't calculate them, so one may still be lower."]}, "run_times": {"this_property": ["Our DFT code, r²SCAN DFPT permittivity and Born charges with their ground state (28 atoms, 24 k-points, 160-point k-mesh for the field's response in a reduced basis): 6.8 min on 16 vCPUs (AMD EPYC).", "pydefect, image-charge correction: 2 s on 4 vCPUs (AMD EPYC).", "Its runs, timed or not, include those on its reference."]}}